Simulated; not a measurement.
{"formula": "Sr2TiO(PO4)2", "space_group": "Cc", "property": "point defect", "of": {"defect": "N on O's site", "site": ["O", "4a", 0.3774, 0.1349, 0.2853]}, "method": {"name": "r²SCAN supercell at one k-point, searched from several starting structures in PBEsol, relaxed in VASP, given its energies by single points in our DFT code, corrected for its size, and set against HSE06's band edges", "program": "VASP 6.6.1 for the supercells' structures, with our DFT code for their energies, our DFT code for the band edges and the permittivity, and pydefect 0.10.1 for the correction", "known_error": "Twenty-four acceptors' levels were 0.26 eV from measured ones on average, and mostly too deep; formation energies were 0.5 eV off for Schottky and Frenkel pairs, nearly all in halides, and a like calculation of neutral oxygen vacancies was 0.8 eV off. All those tests but the oxygen vacancies' had VASP's energies for the supercells, and not our DFT code's. The cells weren't relaxed again in our DFT code, which would usually change the energies only slightly. A capture's relaxation and emission peak are more sensitive to that."}, "notes": ["The remaining notes are on the crystal's structure and ground state.", "In a wide-gap oxide of Ti, V, Nb, Ta, Mo or W, the gap in r²SCAN is typically 0 to 15% below the measured edge of absorption, by our tests."], "caution": "Some of these results are doubtful; see the notes after them.", "values": {"host_band_gap_eV": 4.54, "stable_charges": null, "transition_levels": [{"charges": "+3/+2", "above_valence_band_eV": null, "below_conduction_band_eV": null}, {"charges": "+2/+1", "above_valence_band_eV": null, "below_conduction_band_eV": null}, {"charges": "+1/-1", "above_valence_band_eV": null, "below_conduction_band_eV": null}], "formation_energy_with_fermi_level_at_valence_band_top_eV": {"+3": null, "+2": null, "+1": null, "0": 2.51, "-1": 4.38}, "formation_energy_with_fermi_level_in_mid_gap_eV": 2.11, "growth_for_these_energies": {"favours_the_defect": "most", "chemical_potentials_from_elements_at_0_K_eV": {"N": -1.03, "O": -3.59}, "in_equilibrium_with": ["N₂ gas at 1000 K and 1 bar", "elemental P", "solid Sr₃(PO₄)₂ from the Materials Project", "solid TiN from the Materials Project"]}, "unpaired_electrons": {"+3": null, "+2": null, "+1": 0, "-1": 0}, "capture_of_a_carrier": {"charge_before": 0, "captures": "electron", "zero_phonon_line_eV": 2.66, "relaxation_energy_eV": null, "mean_phonon_energy_meV": null, "huang_rhys_factor": null, "classical_barrier_to_nonradiative_capture_eV": null, "emission_peak_if_radiative_eV": null, "emission_width_at_300_K_eV": null}}, "structure": {"cell": {"a": 7.376, "b": 15.866, "c": 6.767, "beta": 120.54}, "sites": [["Sr", "4a", -0.0018, 0.0444, -0.0021], ["Sr", "4a", 0, 0.3758, 0.5], ["Ti", "4a", 0.2342, 0.2474, 0.2357], ["P", "4a", -0.0007, 0.1626, 0.5003], ["P", "4a", -0.0006, 0.4236, 0.0001], ["O", "4a", 0.0017, 0.2075, 0.0037], ["O", "4a", 0.11, 0.1068, 0.7135], ["O", "4a", 0.1219, 0.3643, 0.214], ["O", "4a", 0.1563, 0.2224, 0.4769], ["O", "4a", 0.1628, 0.4769, 0.9858], ["O", "4a", 0.3371, 0.0233, 0.5168], ["O", "4a", 0.3433, 0.2771, 0.0221], ["O", "4a", 0.3774, 0.1349, 0.2853], ["O", "4a", 0.3889, 0.3935, 0.7876]], "relaxed_in": "r²SCAN", "starting_structure": "a calculated one from the Materials Project"}, "ground_state": {"method": "r²SCAN", "program": "our DFT code", "energy_above_hull_meV_per_atom": 0, "magnetic_order": "none"}, "notes_on_the_results": {"notes": ["Charges from +3 to −1 were calculated, in a supercell of 84 atoms whose images lie 9.8 Å apart. There, at one mean-value k-point, away from Γ, VASP relaxed 19 defect structures with PBEsol, and then, with r²SCAN, the best at each charge that the defect held. A relaxation stops, often at its first step in the second functional, once it is predicted to gain under 4 meV more in the first or 8 meV in the second, and that gain is counted. One that runs out of steps may have up to 50 meV left. The size correction (after Kumagai and Oba) uses a static permittivity of 12 to 22 by axis. Of three sites it is on the one that is lowest at a charge of −1, by 0.53 and 1.22 eV in PBEsol. Its other charges were started only there, and on another site its levels may differ. Of the nine sites that O has, only three were calculated.", "Aligned by the mean electrostatic potential, HSE06's valence-band top lies 0.79 eV below r²SCAN's, and its conduction-band bottom 0.48 eV above r²SCAN's, whose gap is 3.26 eV with the supercell's settings. Unless it is said below, a deep level stays put while those edges move, so its depth changes by that edge's shift.", "The formation energies and levels are from single points in our DFT code with r²SCAN, at the same k-point, on the structures that VASP relaxed: the perfect cell's and the defect's at charges of +3, +2, +1, 0 and −1. The elements' energies are our DFT code's too, as the chemical potentials are. The structures, the spins, the orbitals that decide which states count and the relaxation that follows a capture are VASP's. So are r²SCAN's own gap and band edges above, and the energy by which the perfect crystal traps a carrier, which therefore compares only roughly with the energies here.", "At a charge of −1, it has 1 P at 1.59 Å and 1 Ti at 1.85 Å, where O had 1 P at 1.57 Å and 1 Ti at 2.01 Å. At a charge of +2, with one unpaired electron and 85% of the atoms' spin on one N and one O, it has 1 O at 1.33 Å, 1 P at 1.74 Å and 1 Ti at 2.07 Å, where O had 1 P at 1.57 Å and 1 Ti at 2.01 Å, and lies 0.6 Å off the site, and one O atom has moved 0.9 Å towards the defect's site. At a charge of +3, it has 1 O at 1.25 Å and 1 Ti at 2.13 Å, where O had 1 P at 1.57 Å and 1 Ti at 2.01 Å (of which 1 P is now 1.78 Å away), and lies 0.7 Å off the site, and one O atom has moved 0.9 Å towards the defect's site.", "At a charge of 0 the defect can capture an electron from the conduction-band bottom, which frees 2.66 eV. The energy that the atoms then give to phonons is too sensitive to the small forces that were left on the initial structure, so it isn't given, and nor is what follows from it. Any error in HSE06's gap passes into these energies. This capture is at the level (0/−1), 1.88 eV above the valence-band top and 2.66 eV below the conduction-band bottom. That isn't among the levels above, since the state at a charge of 0 misses being stable by 0.10 eV where it comes nearest. In that state, with one unpaired electron and 63% of the atoms' spin on one N, it has 1 P at 1.62 Å and 1 Ti at 2.01 Å, where O had 1 P at 1.57 Å and 1 Ti at 2.01 Å. The electron is taken from its band's edge, though by this method it first traps itself in this crystal, by 0.80 eV, which would lower the zero-phonon line by as much.", "The closed shell at a charge of +1 came out unstable beside a stable open one, from whose structure it wasn't started. So a lower form or spin of it may have been missed, and its energy and levels aren't settled.", "These numbers aren't settled, and are only for information. With the Fermi level at the valence-band top, the formation energy came out at 1.67 eV at a charge of +1.", "N₂ and O₂ are taken as no richer than at 1000 K and 1 bar, and all else is at 0 K. With the Fermi level near enough to the valence-band top, or less than 0.15 eV below the conduction-band bottom, its energy is below zero, so it would form until it had pushed the Fermi level back.", "By this method, the last hole at a charge of +3 is bound hardly more deeply, if at all, than one that traps itself in the perfect crystal, which gains 0.93 eV with its self-interaction avoided. So it may belong or pass to the host, and that charge may not be stable. Its structure at a charge of +1 isn't described here, and may differ by bonds that are broken or made. Only the nearest neighbours are listed, so longer bonds may be left out. In such a compound of Ti, HSE06's gap may be too wide as well as too narrow, and the levels' depths err with it. The edges' error also passes into the formation energies of charged states, and of those with a shallow or localised carrier.", "With two or more holes, this defect may have a lower structure than the search found, since the atoms around it can then bond or move in more ways than were tried. So the values that this is likeliest to change aren't given, and the others are for the structures that were found."]}, "run_times": {"this_property": ["Our DFT code, r²SCAN single point (28 atoms, 36 k-points): 34 s on 4 vCPUs (Intel Xeon).", "Our DFT code, r²SCAN single point (28 atoms, 120 k-points): 10 s on 16 vCPUs (AMD EPYC).", "Our DFT code, HSE06 single point with band energies (28 atoms, 20 k-points, bands at 1 k-point): 56 s on 16 vCPUs (AMD EPYC).", "Our DFT code, r²SCAN single point with band energies (28 atoms, 60 k-points, bands at 4 k-points): 17 s on 16 vCPUs (Intel Xeon).", "Our DFT code, r²SCAN DFPT Γ-point phonons, permittivity and Born charges with their ground state (28 atoms, 36 k-points, further k-points of its own for the field's response): 4.5 min on 16 vCPUs (Intel Xeon).", "pydefect, finite-size charge corrections, 22 runs: 2 to 3 s each on 4 vCPUs (AMD EPYC), summing to 61 s.", "Our DFT code, r²SCAN single point, 6 runs (84 atoms, 1 k-point): from 24 s (charged cell) to 61 s (spin-polarised, charged cell) on 4 vCPUs (Intel Xeon), summing to 4.1 min.", "Its runs, timed or not, include those on the perfect crystal, and any on an element, but not those behind its hull of competing phases."]}}